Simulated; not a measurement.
{"property": "core-level binding energies and their shifts (XPS)", "surface": "bare Mo(110)", "species": "SiH4 (silane), adsorbed whole. Its Si is bonded to 3 Mo of the surface; 3 of its H are each bonded to 1 Mo of the surface.", "structure_from": "r²SCAN+rVV10 in our DFT code relaxed it, after a search with a learned potential. It's the lowest structure found in which the adsorbate stays whole, but the search also met a lower product of a reaction. In that functional it lies at -2.78 eV from the clean slab and the free adsorbate.", "series": ["Core levels after adsorption of the hydrides of Si, P, S and Cl on bare Mo(110), changing the element", "Core levels after adsorption of the chlorosilanes on bare Mo(110), changing the number of Cl", "Core levels after adsorption of the dimethylaminosilanes on bare Mo(110), changing the number of amino groups", "Core levels after adsorption of SiHx on bare Mo(110), changing the number of H", "Core levels after adsorption of the compounds SiX4 on bare Mo(110), changing the ligands", "Core levels after adsorption of the compounds MH4 on bare Mo(110), changing the central atom M", "Core levels after adsorption of SiH4 on the close-packed faces of bare metals, changing the metal", "Core levels after adsorption of SiH4 on the metals, nitrides and oxides that meet in selective deposition, changing the surface"], "slab": "The slab was cut from the bulk crystal, with 4 atomic layers. The lowest 2 are held at the bulk's places. Here its cell has 64 Mo, Si and 4 H in all, on 1.12 nm², which makes 0.89 of the added species per nm².", "definition": "A binding energy is the energy that takes one electron out of that atom's core shell, with the other electrons relaxed and the nuclei held, as in the main line of an X-ray photoelectron spectrum (XPS). It counts from the Fermi level. For a shift from a gas, the clean face's work function is added. A shift is this line less the other, so that a positive one is a higher binding energy. Its initial-state part is the change in the depth of the shell's Kohn–Sham level without a hole, and its final-state part is the rest, which is negative where the hole is better screened. Satellites, multiplets and vibrations are left out.", "method": "Plane-wave PAW DFT in VASP 6.6.1, in r²SCAN, RPBE and PBEsol, all on that one structure, with a cutoff of 450 eV, real-space projectors, Gaussian smearing of 0.15 eV, a Γ-centred 3×3 mesh, and the Coulomb kernel cut off across the vacuum. The PAW files are Mo_sv, Si_GW and H. Each energy is the difference of two self-consistent total energies, with and without the hole (ΔSCF). The hole is spherical and has no spin, and the rest of the core is frozen. The runs have no spin. The electron goes to the Fermi level. Our own classical correction, for a charge and its mirror image with the calculated dipole, takes out the repulsion of the hole's periodic images. Charges are Bader's, from critic2, and count the hole's own. They're only a rough guide to a shift, since a hole makes its atom's basin swell, and the border between two atoms of one element moves easily. So a species' gain of Bader electrons overstates what the hole draws from the slab, most of all where its atom is bonded to the surface. A bond here is a distance within about 0.4 Å of the sum of two covalent radii. For H that is 0.3 Å, but one of the species' that bridges to the surface stays bonded until it's about a fifth further off than in the free molecule.", "scale": "The calculation gives only differences, so each functional is made to match one measured line of each element, which no shift depends on: Si 2p3/2 at 107.1 eV in SiH4 gas (our estimate from the 107.3 eV that Ozaki et al., 2016 give for Si 2p, which we take for the doublet's centre); Mo 3d5/2 at 227.9 eV from the Fermi level in molybdenum (as given by the X-Ray Data Booklet).", "known_errors": "Our lab check was on faces of metals, clean and with atoms or small molecules. r²SCAN missed 19 measured shifts of the substrate's own top atoms by 0.07 eV on average, or 20% of their mean size (RPBE by 0.06 eV and PBEsol by 0.06 eV), and by 0.1 at most, and had the right sign in 15 of the 15 of 0.2 eV or more. It missed 34 binding energies by 0.20 eV on average, or 0.05% (RPBE by 0.26 eV and PBEsol by 0.27 eV), and by 0.7 at most. In a change of those from one species or surface to another it missed by 0.29 eV, or 23% of the changes' mean size. That met our own marks. It had no case like this one, with such a species on this sort of substrate, so these values' errors may be larger. On the molecules by which we chose the PAW files, r²SCAN's shifts differed on average from those of all-electron PySCF, whose whole core relaxes, by 0.18 eV for Si (7%; 6 molecules; 0.11 eV in the final-state part alone) and 0.17 eV for Mo (3%; 4 molecules; 0.04 eV in the final-state part alone). In tests on Al, Cu or Ru, a line moved by 0.02 eV on average and 0.07 at most with the holes twice as far apart, at the same coverage (6 holes, in PBEsol); by 0.01 eV on average and 0.02 at most with a finer k-mesh (6 holes, in PBEsol); by 0.04 eV on average and 0.14 at most with a cutoff of 600 eV and exact projectors (6 holes, in r²SCAN). At the top of a tall species the holes' distance moved one by 0.11 eV. No thicker slab of a metal was tested. No shift of a surface species from a free molecule was checked against measurements, and such a one also has the error of the face's vacuum level. The lines are for this coverage, and include the field of the species in the other cells. In three PBEsol tests outside metals, a quarter of the coverage moved a line by 0.14 to 0.37 eV, or 14 to 27% of the species' change to the vacuum level. A line also depends on its structure: bonds 0.02 Å shorter moved one molecule's Hf 4f by 0.22 eV.", "doubts_on_the_structure": ["It counts as whole, but has 2 Si–H bonds stretched by over 18%, and so has gone part of the way to a reaction."], "substrate": {"about": "Its own lines are of a hole in a supercell of 64 atoms of the bulk crystal, at the slab's calculated lattice. The scales' crystals have lattices of their own, so even a pure metal's line can differ a little from the one that sets its scale.", "binding_energy_eV": {"Mo 3d5/2": {"r²SCAN": 227.9, "RPBE": 227.9, "PBEsol": 227.9}}, "clean_face's_work_function_eV": {"r²SCAN": 4.63, "RPBE": 4.45, "PBEsol": 4.74}, "work_function_with_the_species_in_r²SCAN_eV": 4.51}, "lines": [{"line": "Si 2p3/2", "atom": "Si1", "which_is": "Si in SiH4, bonded to 4 H, and to 3 Mo of the surface", "atoms_like_it_with_itself": 1, "bond_lengths_ang": {"H": [1.48, 1.7, 1.75, 1.75], "surface Mo": [2.51, 2.51, 2.61]}, "height_over_the_clean_face's_outermost_heavy_atom_ang": 1.9, "binding_energy_eV": {"r²SCAN": 100.09, "RPBE": 100.13, "PBEsol": 100.14}, "shifts": [{"from": "free SiH4's Si bonded to 4 H", "eV": {"r²SCAN": -2.38, "RPBE": -2.53, "PBEsol": -2.22}, "initial-state_part_in_r²SCAN_eV": 1.22, "final-state_part_in_r²SCAN_eV": -3.6}], "in_r²SCAN": {"bader_charge_without_and_with_the_hole_e": [1.52, 0.45], "species'_gain_of_bader_electrons_with_the_hole": 1.01, "correction_for_the_hole's_images_already_included_eV": -0.01}}, {"line": "Mo 3d5/2", "atom": "Mo2", "which_is": "surface Mo bonded to H and 10 Mo, and to Si of the species", "atoms_like_it_with_itself": 3, "bond_lengths_ang": {"H": [1.81], "Mo": "2.70 to 3.19", "species Si": [2.51]}, "height_over_the_clean_face's_outermost_heavy_atom_ang": 0.0, "binding_energy_eV": {"r²SCAN": 227.66, "RPBE": 227.66, "PBEsol": 227.65}, "shifts": [{"from": "the substrate's own line", "eV": {"r²SCAN": -0.23, "RPBE": -0.23, "PBEsol": -0.25}, "initial-state_part_in_r²SCAN_eV": -0.19, "final-state_part_in_r²SCAN_eV": -0.04}], "in_r²SCAN": {"bader_charge_without_and_with_the_hole_e": [0.14, -0.35], "correction_for_the_hole's_images_already_included_eV": 0.0}}], "agreement_of_the_functionals": {"shifts_whose_sign_they_agree_on": 2, "shifts_whose_sign_they_disagree_on": 0, "their_mean_span": "0.16 eV, or 12% of the shifts' mean size"}, "clean_face's_top_atoms'_binding_energies_in_r²SCAN_eV": ["Mo bonded to 10 Mo, 0.0 Å deep: 227.71", "Mo bonded to 14 Mo, 2.1 Å deep: 228.03"], "structure": {"about": "In Å, with z along the outward normal. The atoms with lines are numbered, and the rest of the species and the slab's nearest atoms follow.", "cell_ang": [[10.891, 0.0, 0.0], [-3.63, 10.268, 0.0], [0.0, 0.0, 20.0]], "atoms": ["Si1 0.00 0.00 0.00", "Mo2 -0.50 -1.60 -1.86", "H -0.86 -1.52 -0.09", "H 0.13 -0.09 1.47", "H -1.39 0.98 0.00", "H 1.14 1.32 -0.09", "Mo 1.34 1.01 -1.86", "Mo -1.50 1.06 -1.85", "Mo -1.42 -2.88 -4.06", "Mo 0.39 -0.28 -4.07", "Mo 0.42 -4.16 -1.90", "Mo 2.24 -1.58 -1.88", "Mo -3.25 -1.56 -1.92", "Mo 4.02 -6.69 -1.92", "Mo 1.30 -2.85 -4.03", "Mo -2.32 -0.30 -4.04", "Mo -2.32 -4.14 -1.92", "Mo 1.29 -6.68 -1.89", "Mo -4.17 1.01 -1.89", "Mo -6.83 0.99 -1.90", "Mo 6.76 -6.70 -1.92"]}, "run_times": ["the ground state of a slab in VASP, in PBEsol and then RPBE and then r²SCAN (69 atoms): 2,983 s on 16 vCPUs (AMD EPYC).", "a core hole of a slab in VASP, in PBEsol and then RPBE and then r²SCAN, 2 runs (69 atoms): 2,529 to 3,067 s each on 16 vCPUs (AMD EPYC, Intel Xeon)."]}